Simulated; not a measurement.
{"formula": "NbVP", "space_group": "Pnma", "property": "surface energy and work function", "of": {"face": "(0 0 1)", "termination": "Nb, with P at 0.22 Å beneath it as cut"}, "method": {"name": "r²SCAN on a slab", "program": "dft", "known_error": "In our r²SCAN tests, work functions were 0.2 eV too low on average and up to 0.7 (37 faces of 16 crystals), and five elements' mean surface energies within 21% of measurement; compounds' are untested."}, "notes": ["The surface stress is rough: in our test on one face of a metal, it went from 0.8 to 1.9 N/m with the mesh and the thickness.", "The cut breaks 27.6 Nb–V (2.93 to 3.06 Å), 18.4 Nb–P (2.59 Å), 9.2 Nb–Nb (3.44 Å) and 9.2 V–P (2.46 Å) bonds per nm², for the two new faces together.", "The slab is bare and stoichiometric. A learned potential (PET-OMat) chose its cut and starting positions, from which r²SCAN relaxed it. A reconstruction may have been missed, and no other thickness was tried."], "values": {"surface_energy_J_per_m2": 2.48, "work_function_eV": 4.23, "tensile_surface_stress_averaged_over_directions_N_per_m": 1.9, "outer_atoms_move_out_from_slab_middle_A": {"Nb": -0.23}}, "structure": {"cell": {"a": 6.39, "b": 3.403, "c": 7.693}, "sites": [["Nb", "4c", 0.039, 0.25, 0.1679], ["V", "4c", 0.1361, 0.25, 0.5573], ["P", "4c", 0.2604, 0.25, 0.8605]], "relaxed_in": "r²SCAN", "starting_structure": "a calculated one from the Materials Project", "slab": {"atoms": 24, "thickness_A": 15.4, "surface_cell": {"a": 3.4, "b": 6.39, "gamma": 90.0}}}, "ground_state": {"method": "r²SCAN", "program": "dft", "energy_above_hull_meV_per_atom": 0, "magnetic_order": "none"}, "run_times": {"this_property": ["The learned potential PET-OMat, first guess at the structure, which DFT may not use (12 atoms): 8 s on 4 vCPUs (Intel Xeon).", "The learned potential PET-OMat, screening and relaxations of candidate slabs, 3 runs (at most 112 atoms): from 48 s (1 face) to 2.4 min (14 faces) on 16 vCPUs, summing to 4.1 min.", "r²SCAN relaxation in a fixed cell, 3 runs (cell with vacuum, 5 steps): from 28 s (24 atoms, 55 k-points) to 67 s (60 atoms, 20 k-points) on 16 vCPUs (AMD EPYC), summing to 2.1 min.", "r²SCAN single point, 6 runs: from 16 s (12 atoms, 1,408 k-points) to 67 s (60 atoms, 48 k-points, cell with vacuum) on 16 vCPUs (AMD EPYC), summing to 3.1 min.", "Together these used 2.5 vCPU-hours.", "These runs were for 3 cuts of its faces together."]}}